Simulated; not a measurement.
{"formula": "Cr2N", "space_group": "P2/c", "property": "magnetocrystalline anisotropy and orbital moments", "method": {"name": "r²SCAN with spin–orbit coupling, in the projected form, by second variation, summed by tetrahedra, without the spins' canting", "program": "dft", "known_error": "On 20 ferromagnetic metals in our tests, given their measured structures and orders, it had the measured easy direction for 16 and the anisotropy constant within a factor of two for 10, but another order can reverse its sign. r²SCAN has no unique form for spins that can tilt. On 60 random magnets with small cells, in the DFT code but with smearing, older PAW data and coarser k-meshes, the spin–orbit part in its multicollinear form, which we trust less, differed from the projected form's by a median of 21%, and had the other sign for 6."}, "notes": ["The remaining notes are on the crystal's structure and ground state.", "A non-collinear magnetic order, of which none was calculated, may be lower.", "r²SCAN can give a metal moments that are too large, or that the real one lacks, and can choose the wrong order.", "r²SCAN puts the magnetic metals Cr, Fe and Co too low in energy beside many of their compounds, so this crystal's energy above the hull may be too high."], "caution": "The crystal's structure or ground state is in some doubt; see the notes after the results.", "values": {"anisotropy_constant_MJ_per_m3": 0.15, "anisotropy_energy_meV_per_magnetic_atom": 0.015, "easy_axis": "b", "hard_axis": "[0.61 0 1]", "direction_is_clear_of_the_k_point_error": true, "orbital_moments_μB": {"spins along b": {"Cr": -0.015}, "spins along [1 0 −0.53]": {"Cr": -0.013}}}, "structure": {"cell": {"a": 4.591, "b": 2.857, "c": 4.899, "beta": 90.82}, "sites": [["Cr", "4g", 0.2554, 0.2347, 0.0804], ["N", "2e", 0, 0.7428, 0.25]], "relaxed_in": "r²SCAN", "starting_structure": "a calculated one from the Alexandria database"}, "ground_state": {"method": "r²SCAN", "program": "dft", "energy_above_hull_meV_per_atom": 127, "magnetic_order": "antiferromagnetic"}, "notes_on_the_results": {"notes": ["In the calculated order, spins are opposed in all of the Cr–Cr pairs at 2.74 Å and in all at 2.77 Å. The real crystal's pattern can be another.", "Spin–orbit coupling is added to the collinear state by second variation. In r²SCAN the spin moments within atomic spheres are Cr ±2.23 μB.", "The easiest direction is b. Spins along [1 0 −0.53] cost 0.0151 meV per magnetic atom more, and along [0.61 0 1], the hardest, 0.0233. The barrier between the first two is K = 0.151 MJ/m³, to within about 0.002 from the k-points and how they are summed.", "In meV per magnetic atom, the energy along [1 0 −0.53] less that along b is made of +0.0274 from spin–orbit coupling in second variation with smearing, +0.0004 from removing the smearing and −0.0127 from the dipolar fields between the atoms (without a sample's shape). Half the change in each element's spin–orbit energy is Cr +0.0271, N +0.0002. That splits what two elements cause together equally between them, and would add up to the first part if second order were exact.", "Orbital moments are means over a site's atoms, projected on orthogonalised (Löwdin) atomic orbitals, in second variation, and positive where parallel to the atom's spin.", "The dipolar part is summed over the spin density of the run without spin–orbit coupling. It leaves out each atom's field on itself, taking an atom to be all the points that lie nearest to it. With touching spheres as the atoms, it would be −0.0119 meV per magnetic atom, in place of −0.0127.", "In its projected form, r²SCAN sees the spin density only along the direction that is being tested, so a tilt of the spins away from that direction has no exchange field. Symmetry lets the spins cant when they lie along some of these directions. The projected form leaves out the energy of that canting, which can exceed the whole anisotropy, and reverse its sign.", "The finest k-mesh has 2,800 points. The directions' energies are summed on it by tetrahedra, which have no smearing but converge more slowly with the k-mesh. The density, the spin and orbital moments and the elements' shares have a Gaussian smearing of 0.1 eV. The PAW data and the cutoff, of 561 eV, are the defaults of the DFT code.", "The anisotropy is for 0 K, and includes the dipolar energy. We haven't tested the orbital moments against measurements. The anisotropy belongs to the distorted crystal, and can be quite different in space group R-3m, with which the relaxation began.", "The remaining notes are on the crystal's structure and ground state.", "The crystal's relaxation began in space group R-3m with 3 atoms in the primitive cell, and didn't keep that symmetry.", "The ground state's bands, in r²SCAN, touch or overlap only slightly, and that functional can close a real gap."]}, "run_times": {"this_property": ["r²SCAN single point (12 atoms, 350 k-points, spin-polarised): 33 s on 8 vCPUs (Intel Xeon).", "NumPy and SciPy, dipolar sum over the spin density: 5 s on 8 vCPUs (Intel Xeon).", "r²SCAN single point with force-theorem magnetic anisotropy, continued from the converged state (12 atoms, 350 k-points, 2,800-point k-mesh for the non-self-consistent bands, spin-polarised): 4.5 min on 8 vCPUs (Intel Xeon).", "Together these used 41 vCPU-minutes."]}}